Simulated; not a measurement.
{"formula": "Cu6GaGe", "space_group": "P-6m2", "property": "electric field gradients and quadrupole couplings", "method": {"name": "r²SCAN", "program": "dft", "known_error": "In our tests on 74 crystals, 83 quadrupole couplings of various elements lay typically 10% from the measured ones, and within 25% four times in five, though small ones can be far off."}, "notes": ["The gradients are for atoms at rest. Vzz is the tensor's principal value of largest size. A coupling is the size of eQVzz/h, for the isotope's tabulated quadrupole moment Q (Stone, IAEA, INDC(NDS)-0833, 2021). A site's number counts its element's sites in the structure's order."], "caution": "Some of these results are doubtful; see the notes after them.", "values": {"sites": {"Cu1": {"Vzz_1e21_V_per_m2": -0.69, "asymmetry": 0.12, "Vzz_axis": "at right angles to c", "isotope": "63Cu", "quadrupole_coupling_size_MHz": 3.65, "highest_NQR_line_MHz": 1.83}, "Cu2": {"Vzz_1e21_V_per_m2": 1.26, "asymmetry": 0.76, "Vzz_axis": "at right angles to c (towards a neighbouring Ge)", "isotope": "63Cu", "quadrupole_coupling_size_MHz": 6.71, "highest_NQR_line_MHz": 3.67}, "Ga": {"Vzz_1e21_V_per_m2": -0.49, "asymmetry": 0.0, "isotope": "69Ga", "quadrupole_coupling_size_MHz": 2.04, "highest_NQR_line_MHz": 1.02}, "Ge": {"Vzz_1e21_V_per_m2": -1.09, "asymmetry": 0.0, "isotope": "73Ge", "quadrupole_coupling_size_MHz": 5.17, "highest_NQR_line_MHz": 0.861}}}, "structure": {"cell": {"a": 5.212, "c": 4.169}, "sites": [["Cu", "3j", 0.5021, 0.4979, 0], ["Cu", "3k", 0.8321, 0.1679, 0.5], ["Ga", "1a", 0, 0, 0], ["Ge", "1d", "1/3", "2/3", 0.5]], "relaxed_in": "r²SCAN", "starting_structure": "a calculated one from the Alexandria database"}, "ground_state": {"method": "r²SCAN", "program": "dft", "energy_above_hull_meV_per_atom": 16, "magnetic_order": "none"}, "notes_on_the_results": {"notes": ["At Cu1, a coarser mesh of k-points changes the gradient by 13%.", "At Cu2, a coarser mesh of k-points changes the gradient by 7%.", "By Löwdin's projections, Cu1's d orbitals hold 9.75 electrons, and dxy + dx²−y² − (dxz + dyz)/2 − dz² is −0.02, with z along the axis of Vzz; Cu2's d orbitals hold 9.75 electrons, and dxy + dx²−y² − (dxz + dyz)/2 − dz² is +0.02, with z along the axis of Vzz. These counts move charge from anions to cations, so they compare only between sites with like neighbours, and to about 0.03 electron. A positive imbalance makes Vzz more positive, but uneven p orbitals, which aren't counted, often outweigh it.", "At Ga and Ge, a coarser mesh of k-points may change the gradient by up to a quarter, or by 0.04 × 10²¹ V/m² where it is small."]}, "run_times": {"this_property": ["r²SCAN single point with electric field gradients (8 atoms, 5,120 k-points): 26 s on 16 vCPUs (AMD EPYC).", "r²SCAN single point with electric field gradients (8 atoms, 2,160 k-points): 34 s on 4 vCPUs (AMD EPYC).", "r²SCAN single point (8 atoms, 1,200 k-points): 45 s on 4 vCPUs (AMD EPYC).", "Together these used 12 vCPU-minutes."]}}